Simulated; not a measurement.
{"formula": "CsNpWO6", "space_group": "Imma", "property": "Bader charges", "method": {"name": "r²SCAN+U (U = 1 eV on Np and 3 eV on W), with Bader's analysis of the density", "program": "our DFT code", "known_error": "In our tests on over 100 crystals, our DFT code's and VASP's mean charges of an element differed by 0.01 e in the median, and by about 0.3 e at most, in perchlorates, where our DFT code's match a calculation with all the electrons."}, "notes": ["Sites are numbered by element in the order of the structure's list, and are given only where an element's atoms differ by 0.05 e or more.", "A Bader charge is not an oxidation state: in a salt it's usually smaller, and in an alloy it also counts how the atoms share the space.", "Our own script averages the atoms' charges, and gives any maximum of the density on a bond between two like atoms of a non-metal or metalloid to those atoms.", "The values leave out spin–orbit coupling.", "The remaining notes are on the crystal's structure and ground state.", "The ground state's moments on neptunium are the spins alone, without the orbital moments that spin–orbit coupling brings. The real moments on neptunium, and their order, may be quite different, or they may vanish.", "With spin–orbit coupling a gap in r²SCAN+U is usually too narrow, so it needn't be nearer the real one than the gap without.", "r²SCAN+U can choose the wrong magnetic order, or give one to a crystal that really has none."], "caution": "The crystal's structure or ground state is in some doubt; see the notes after the results.", "structure": {"cell": {"a": 7.411, "b": 7.822, "c": 10.844}, "sites": [["Cs", "4e", 0, 0.25, 0.6145], ["Np", "4a", 0, 0, 0], ["W", "4c", 0.25, 0.25, 0.25], ["O", "4e", 0, 0.25, 0.2968], ["O", "4e", 0, 0.25, 0.9284], ["O", "16j", 0.2027, 0.0771, 0.1303]], "relaxed_in": "r²SCAN+U (U = 1 eV on Np and 3 eV on W)", "starting_structure": "a calculated one from the Alexandria database"}, "values": {"mean_charges_e": {"Cs": 0.92, "Np": 2.78, "W": 3.26, "O": -1.16}, "charges_of_unlike_sites_e": {"O1": -1.18, "O2": -1.12, "O3": -1.17}, "mean_basin_volumes_Å3": {"Cs": 39.7, "Np": 15.1, "W": 8.5, "O": 15.6}}, "ground_state": {"method": "r²SCAN+U", "program": "our DFT code", "energy_above_hull_meV_per_atom": 42, "magnetic_order": "antiferromagnetic"}, "notes_on_the_results": {"notes": ["The remaining notes are on the crystal's structure and ground state.", "The ground state's band edges weren't searched for again with spin–orbit coupling, so its gap with that may be too wide."]}, "run_times": {"this_property": ["Our DFT code, r²SCAN+U single point with Bader charges (36 atoms, 64 k-points, spin-polarised): 63 s on 16 vCPUs (Intel Xeon)."]}}